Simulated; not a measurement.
{"material": "I4/mmm TiH₂(101) on Fm-3m Ac(110)", "family": "joints between two conductors", "design": {"substrate": "Ac", "film": "TiH2", "fit": 1}, "method": "One abrupt interface between two stoichiometric slabs in vacuum, at 0 K, with the film strained to the substrate. Indices are on the axes of each space group's standard setting. Each crystal was relaxed beforehand in r²SCAN+rVV10 in VASP. The learned potential PET-MAD ranked its faces and endings, and with D3 chose the arrangement, and but for magnetic metals and some other magnets set the film's thinning and inner displacements and each slab's far face, which DFT holds as they are. r²SCAN+rVV10 in our DFT code (PAW, 480 eV, dipole correction) relaxed up to 6 Å on each side of the interface, and the same atoms of each slab alone, for up to three pairs of endings. The values are those of the pair with the highest work of separation less the cost of its two cuts, which is the potential's less what the bare slabs gain in DFT.", "check_against_measurements": {"summary": "The works were compared with published values for 30 pairs. The 6 pairs of solid elements, whose values rest on estimated surface energies, were 0.27 J/m² off (root mean square), but the 24 of a metal on a carbide, nitride or boride, mostly measured as liquid drops and then raised by 28% (the median by which the solid metals' calculated surface energies exceed their liquids' measured surface tensions), were 1.3 J/m² too high on average, and their differences hardly beat predicting none (1.15 against 1.26 J/m²). The work functions of 41 faces, nearly all of elements, were 0.31 eV off, and 0.11 eV too low on average. Works between other compounds, and the distance, are unchecked. About a fifth of the library was added after this comparison: most of its magnets, ordered alloys and semimetals, every crystal of over 24 atoms, and those with Pr, Nd or a noble gas.", "properties": {"work of separation": {"bar": "missed, with an error in a change of 1.18 J/m², against a bar of 0.45 and 1.44 for predicting no change", "least_change_taken_as_resolved": "1.45 J/m²"}, "contact potential": {"bar": "missed, with an error in a change of 0.41 eV, against a bar of 0.30 and 0.82 for predicting no change", "least_change_taken_as_resolved": "0.45 eV"}}}, "warnings": ["Nothing tests how far the two crystals would react in time, or whether this interface could be grown. Other faces, endings or oxygen contents can give very different values."], "caution": "Some of these results are doubtful; see the notes after them.", "substrate": {"formula": "Ac", "space_group": "Fm-3m", "lattice_lengths_A": [5.657, 5.657, 5.657], "face": "(110)", "cells_in_the_ending": 1, "outer_planes_before_relaxing": "Ac, Ac at 2.0 Å", "bare_work_function_eV": 2.81}, "film": {"formula": "TiH2", "space_group": "I4/mmm", "lattice_lengths_A": [3.194, 3.194, 4.168], "face": "(101)", "cells_in_the_ending": 1, "outer_planes_before_relaxing": "H, Ti at 0.6 Å, H at 1.3 Å, H at 2.5 Å", "on_the_relaxed_bare_face": "each element's outermost atom lies at a depth of 0.0 Å for H and 0.9 Å for Ti", "note": "The lattice lengths are the unstrained crystal's, and the bare levels the strained film's.", "bare_work_function_eV": 4.2}, "fit": "11 cells of TiH₂(101) on 4 of Ac(110), with [31-3] along [1-10], in 90.5 Å² and 156 atoms; the film is strained by +0.7% and −2.5% in the plane and +0.7% along its normal", "values": {"work_of_separation_J_per_m2": 1.4, "shortest_distance_across_A": 2.49, "contact_potential_eV": 1.39}, "standard_errors": {}, "definitions": {"work_of_separation_J_per_m2": "The energy to part the interface into two relaxed slabs, with the film still strained.", "shortest_distance_across_A": "The shortest distance between an atom of the substrate and one of the film.", "contact_potential_eV": "The film's work function less the substrate's, on the bare faces that join."}, "search": ["the learned potential PET-MAD, with D3's dispersion, relaxed 32 placings, and has a work of separation of 1.40 J/m² for this one", "TiH₂ ends, before relaxing and in one cell of its face, in H, Ti at 0.6 Å, H at 1.3 Å, H at 2.5 Å"], "other_endings": [], "bonding": "shortest distance across 2.49 Å (H–Ac, the film's atom first); contacts within 1.17 times their covalent radii and 0.7 Å of both atoms' shortest: H–Ac 9.9 per nm² at 2.49–2.79 Å, Ti–Ac 4.4 per nm² at 3.02–3.25 Å", "structure": {"cell_A": [[8.0, 0.0, 0.0], [0.0, 11.314, 0.0], [0.0, 0.0, 34.56]], "symbols": "Ac Ac Ac Ac Ac Ac Ac Ac Ac Ac Ac Ac Ac Ac Ac Ac Ac Ac Ac Ac Ac Ac Ac Ac H Ti H H Ti H H Ti H H Ti H H Ti H H Ti H H Ti H H Ti H H Ti H H Ti H H Ti H H Ti H H Ti H H Ti H H Ti H H Ti H H Ti H H Ti H H Ti H H Ti H H Ti H H Ti H H Ti H H Ti H H Ti H H Ti H H Ti H H Ti H H Ti H H Ti H H Ti H H Ti H H Ti H H Ti H H Ti H H Ti H H Ti H H Ti H H Ti H H Ti H H Ti H H Ti H H Ti H H Ti H", "substrate_atoms": 24, "positions_from_the_learned_potential_A": [[2.0, 2.84, 6.9], [7.99, 0.01, 8.74], [2.0, 2.84, 10.68], [0.05, 11.03, 12.68], [2.07, 2.83, 14.07], [0.04, 0.59, 16.43], [2.0, 8.5, 6.9], [7.99, 5.67, 8.74], [2.0, 8.49, 10.68], [0.04, 5.95, 12.68], [2.18, 8.47, 15.49], [0.13, 5.06, 16.43], [6.0, 2.84, 6.9], [3.99, 0.01, 8.74], [6.0, 2.84, 10.68], [4.05, 11.04, 12.68], [6.17, 2.84, 14.07], [4.08, 0.73, 16.35], [6.0, 8.5, 6.9], [3.99, 5.67, 8.74], [6.0, 8.49, 10.68], [4.05, 5.95, 12.69], [6.05, 8.45, 15.76], [4.1, 4.91, 16.38], [7.42, 8.49, 27.66], [1.13, 8.83, 26.86], [5.79, 8.13, 26.25], [1.22, 8.84, 25.01], [5.87, 8.15, 24.34], [7.62, 8.48, 23.7], [5.98, 8.15, 22.44], [7.72, 8.49, 21.78], [1.47, 8.8, 21.08], [7.8, 8.5, 19.86], [7.34, 6.78, 19.21], [6.19, 8.12, 18.34], [1.6, 10.55, 27.66], [3.32, 10.88, 26.86], [7.97, 10.19, 26.25], [3.4, 10.9, 25.01], [0.05, 10.21, 24.34], [1.8, 10.54, 23.7], [0.15, 10.2, 22.44], [1.91, 10.51, 21.82], [3.65, 10.86, 21.15], [2.02, 10.44, 19.94], [1.55, 8.76, 19.17], [0.4, 10.22, 18.41], [2.32, 7.46, 27.66], [4.04, 7.8, 26.86], [0.7, 7.1, 26.25], [4.12, 7.81, 25.01], [0.78, 7.12, 24.34], [2.53, 7.45, 23.7], [0.89, 7.14, 22.44], [2.65, 7.46, 21.77], [4.38, 7.77, 21.02], [2.72, 7.44, 19.86], [2.24, 5.71, 19.23], [1.04, 7.02, 18.34], [4.51, 9.52, 27.66], [6.23, 9.86, 26.86], [2.88, 9.16, 26.25], [6.31, 9.87, 25.01], [2.96, 9.18, 24.34], [4.71, 9.51, 23.7], [3.08, 9.16, 22.44], [4.82, 9.48, 21.77], [6.56, 9.84, 21.06], [4.92, 9.42, 19.84], [4.43, 7.75, 19.05], [3.25, 9.13, 18.29], [6.69, 0.26, 27.66], [0.41, 0.6, 26.86], [5.06, 11.22, 26.25], [0.49, 0.61, 25.01], [5.15, 11.23, 24.34], [6.89, 0.25, 23.7], [5.23, 11.21, 22.44], [6.97, 0.23, 21.81], [0.74, 0.57, 21.23], [7.1, 0.22, 19.9], [6.64, 9.84, 19.13], [5.44, 11.21, 18.36], [0.87, 2.32, 27.66], [2.59, 2.66, 26.86], [7.24, 1.96, 26.25], [2.67, 2.67, 25.01], [7.33, 1.98, 24.34], [1.08, 2.31, 23.7], [7.44, 1.96, 22.45], [1.2, 2.31, 21.84], [2.94, 2.64, 21.12], [1.35, 2.26, 19.95], [0.91, 0.52, 19.37], [7.73, 1.89, 18.54], [3.78, 1.29, 27.66], [5.5, 1.63, 26.86], [2.15, 0.93, 26.25], [5.58, 1.64, 25.01], [2.24, 0.95, 24.34], [3.99, 1.28, 23.7], [2.35, 0.93, 22.45], [4.09, 1.28, 21.8], [5.84, 1.6, 21.12], [4.19, 1.25, 19.89], [3.75, 10.78, 19.27], [2.58, 0.87, 18.48], [5.96, 3.35, 27.66], [7.68, 3.68, 26.86], [4.33, 2.99, 26.25], [7.76, 3.7, 25.01], [4.42, 3.01, 24.34], [6.17, 3.34, 23.7], [4.52, 3.0, 22.45], [6.27, 3.33, 21.83], [0.03, 3.67, 21.19], [6.41, 3.26, 19.94], [5.95, 1.59, 19.22], [4.73, 2.99, 18.34], [0.14, 5.41, 27.66], [1.86, 5.74, 26.86], [6.52, 5.04, 26.25], [1.94, 5.75, 25.01], [6.6, 5.06, 24.34], [0.35, 5.39, 23.7], [6.7, 5.07, 22.45], [0.45, 5.42, 21.81], [2.19, 5.72, 21.13], [0.51, 5.39, 19.91], [0.17, 3.59, 19.32], [6.97, 4.95, 18.58], [3.05, 4.38, 27.66], [4.77, 4.71, 26.86], [1.42, 4.02, 26.25], [4.85, 4.73, 25.01], [1.51, 4.03, 24.34], [3.26, 4.36, 23.7], [1.61, 4.05, 22.45], [3.35, 4.37, 21.81], [5.1, 4.69, 21.18], [3.46, 4.36, 19.9], [3.06, 2.65, 19.22], [1.8, 4.02, 18.35], [5.23, 6.44, 27.66], [6.95, 6.77, 26.86], [3.61, 6.07, 26.25], [7.03, 6.78, 25.01], [3.69, 6.09, 24.34], [5.44, 6.42, 23.7], [3.79, 6.1, 22.45], [5.53, 6.44, 21.79], [7.28, 6.76, 21.11], [5.6, 6.43, 19.89], [5.27, 4.64, 19.31], [4.01, 5.95, 18.55]], "relaxed_positions_A": [[2.0, 2.84, 6.9], [7.99, 0.01, 8.74], [2.0, 2.84, 10.68], [0.09, 10.98, 12.9], [2.14, 2.8, 14.29], [0.05, 0.7, 16.74], [2.0, 8.5, 6.9], [7.99, 5.67, 8.74], [2.0, 8.49, 10.68], [0.05, 5.96, 12.87], [2.12, 8.4, 15.97], [0.19, 5.14, 16.69], [6.0, 2.84, 6.9], [3.99, 0.01, 8.74], [6.0, 2.84, 10.68], [4.07, 10.93, 12.9], [6.13, 2.77, 14.32], [3.98, 0.56, 16.61], [6.0, 8.5, 6.9], [3.99, 5.67, 8.74], [6.0, 8.49, 10.68], [4.04, 5.97, 12.86], [6.1, 8.48, 15.9], [4.22, 4.97, 16.72], [7.18, 8.65, 28.03], [0.9, 8.98, 27.23], [5.55, 8.29, 26.62], [0.98, 9.0, 25.38], [5.64, 8.3, 24.71], [7.39, 8.64, 24.07], [5.74, 8.35, 22.79], [7.48, 8.67, 22.11], [1.21, 8.99, 21.4], [7.49, 8.7, 20.15], [7.09, 6.99, 19.46], [5.9, 8.36, 18.61], [1.36, 10.71, 28.03], [3.08, 11.04, 27.23], [7.74, 10.34, 26.62], [3.16, 11.05, 25.38], [-0.18, 10.36, 24.71], [1.57, 10.69, 24.07], [-0.1, 10.38, 22.8], [1.66, 10.69, 22.15], [3.39, 11.04, 21.46], [1.7, 10.68, 20.23], [1.22, 9.0, 19.46], [0.07, 10.46, 18.78], [2.09, 7.62, 28.03], [3.81, 7.96, 27.23], [0.46, 7.26, 26.62], [3.89, 7.97, 25.38], [0.55, 7.28, 24.71], [2.3, 7.61, 24.07], [0.64, 7.32, 22.78], [2.39, 7.64, 22.11], [4.13, 7.97, 21.39], [2.42, 7.67, 20.15], [2.0, 5.94, 19.53], [0.81, 7.25, 18.58], [4.27, 9.68, 28.03], [5.99, 10.01, 27.23], [2.65, 9.32, 26.62], [6.07, 10.03, 25.38], [2.73, 9.33, 24.71], [4.48, 9.66, 24.07], [2.83, 9.34, 22.79], [4.56, 9.68, 22.12], [6.29, 10.02, 21.41], [4.6, 9.69, 20.16], [4.15, 8.01, 19.43], [2.93, 9.33, 18.6], [6.45, 0.42, 28.03], [0.17, 0.76, 27.23], [4.83, 11.37, 26.62], [0.25, 0.77, 25.38], [4.91, 11.39, 24.71], [6.66, 0.41, 24.07], [4.98, 11.4, 22.79], [6.72, 0.42, 22.15], [0.48, 0.76, 21.56], [6.78, 0.46, 20.24], [6.33, 10.07, 19.48], [5.14, 11.45, 18.77], [0.64, 2.48, 28.03], [2.35, 2.81, 27.23], [7.01, 2.12, 26.62], [2.44, 2.83, 25.38], [7.09, 2.13, 24.71], [0.84, 2.46, 24.07], [7.19, 2.14, 22.8], [0.96, 2.49, 22.18], [2.68, 2.84, 21.44], [1.03, 2.51, 20.26], [0.58, 0.78, 19.72], [7.42, 2.12, 18.85], [3.54, 1.45, 28.03], [5.26, 1.78, 27.23], [1.92, 1.09, 26.62], [5.34, 1.8, 25.38], [2.0, 1.1, 24.71], [3.75, 1.44, 24.07], [2.1, 1.11, 22.81], [3.83, 1.46, 22.13], [5.57, 1.79, 21.46], [3.88, 1.48, 20.2], [3.41, 11.04, 19.56], [2.23, 1.1, 18.71], [5.73, 3.51, 28.03], [7.45, 3.84, 27.23], [4.1, 3.14, 26.62], [7.53, 3.85, 25.38], [4.18, 3.16, 24.71], [5.93, 3.49, 24.07], [4.27, 3.19, 22.8], [6.04, 3.51, 22.18], [-0.22, 3.86, 21.52], [6.1, 3.51, 20.25], [5.62, 1.84, 19.54], [4.46, 3.26, 18.75], [-0.09, 5.56, 28.03], [1.63, 5.9, 27.23], [6.28, 5.2, 26.62], [1.71, 5.91, 25.38], [6.37, 5.22, 24.71], [0.11, 5.55, 24.07], [6.46, 5.26, 22.8], [0.2, 5.61, 22.14], [1.94, 5.92, 21.45], [0.25, 5.62, 20.22], [-0.15, 3.85, 19.65], [6.65, 5.18, 18.77], [2.82, 4.54, 28.03], [4.54, 4.87, 27.23], [1.19, 4.17, 26.62], [4.62, 4.88, 25.38], [1.27, 4.19, 24.71], [3.02, 4.52, 24.07], [1.36, 4.23, 22.8], [3.1, 4.56, 22.15], [4.86, 4.89, 21.55], [3.17, 4.57, 20.23], [2.74, 2.85, 19.5], [1.52, 4.23, 18.73], [5.0, 6.59, 28.03], [6.72, 6.93, 27.23], [3.37, 6.23, 26.62], [6.8, 6.94, 25.38], [3.46, 6.25, 24.71], [5.21, 6.58, 24.07], [3.55, 6.29, 22.79], [5.31, 6.63, 22.14], [7.04, 6.96, 21.41], [5.36, 6.69, 20.19], [4.98, 4.92, 19.7], [3.76, 6.21, 18.83]], "largest_force_eV_per_A": 0.077}, "notes_on_the_results": {"warnings": ["The joined cell has rearranged, moving an atom of Ac in Ac by 1.4 Å, and another search could end elsewhere.", "In the joined cell, through much of the slab of Ac, some distances between neighbours have changed by about 0.5 Å beyond any strain, so it may no longer have the structure that is named."]}, "run_times": ["structure search with the learned potential PET-MAD and D3 (156 atoms): 316 s on 16 vCPUs (AMD EPYC).", "r²SCAN+rVV10 relaxation of a slab in our DFT code, 2 runs (24 to 156 atoms): 142 to 1,765 s each on 16 vCPUs (AMD EPYC).", "r²SCAN+rVV10 single point of a slab in our DFT code, 2 runs (24 to 156 atoms): 146 to 874 s each on 16 vCPUs (AMD EPYC).", "r²SCAN+rVV10 relaxation of a slab in our DFT code (132 atoms): 51 s on 16 vCPUs (AMD EPYC).", "r²SCAN+rVV10 single point of a slab in our DFT code (132 atoms): 101 s on 16 vCPUs (AMD EPYC)."]}